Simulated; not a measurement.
{"formula": "Y2Ir4ZnSn3", "space_group": "P-4m2", "property": "electric field gradients and quadrupole couplings", "method": {"name": "r²SCAN", "program": "dft", "known_error": "These runs use's own PAW data, which differ from the ground state's."}, "notes": ["The gradients are for atoms at rest. Vzz is the tensor's principal value of largest size. A coupling is the size of eQVzz/h, for the isotope's tabulated quadrupole moment Q (Stone, IAEA, INDC(NDS)-0833, 2021). A site's number counts its element's sites in the structure's order.", "Spin–orbit coupling is left out, which can move the gradients at and beside Ir and Sn. In our tests it moved some heavy elements' by next to nothing, and Bi's in Bi₂Se₃ by over half."], "caution": "Some of these results are doubtful; see the notes after them.", "values": {"sites": {"Y": {"Vzz_1e21_V_per_m2": 3.47, "asymmetry": 0.01}, "Ir1": {"Vzz_1e21_V_per_m2": 12.5, "asymmetry": 0.0, "Vzz_axis": "along c", "isotope": "191Ir", "quadrupole_coupling_size_MHz": 246, "highest_NQR_line_MHz": 123}, "Ir2": {"Vzz_1e21_V_per_m2": 12.0, "asymmetry": 0.0, "Vzz_axis": "along c", "isotope": "191Ir", "quadrupole_coupling_size_MHz": 237, "highest_NQR_line_MHz": 118}, "Ir3": {"Vzz_1e21_V_per_m2": 12.5, "asymmetry": 0.54, "Vzz_axis": "at right angles to c", "isotope": "191Ir", "quadrupole_coupling_size_MHz": 246, "highest_NQR_line_MHz": 129}, "Zn": {"Vzz_1e21_V_per_m2": -1.27, "asymmetry": 0.0, "isotope": "67Zn", "quadrupole_coupling_size_MHz": 3.75, "highest_NQR_line_MHz": 1.12}, "Sn1": {"Vzz_1e21_V_per_m2": -5.54, "asymmetry": 0.0}, "Sn2": {"Vzz_1e21_V_per_m2": -8.69, "asymmetry": 0.02}}}, "structure": {"cell": {"a": 4.262, "c": 11.116}, "sites": [["Y", "2g", 0, 0.5, 0.2537], ["Ir", "1a", 0, 0, 0], ["Ir", "1b", 0.5, 0.5, 0], ["Ir", "2g", 0, 0.5, 0.6361], ["Zn", "1c", 0.5, 0.5, 0.5], ["Sn", "1d", 0, 0, 0.5], ["Sn", "2g", 0, 0.5, 0.8663]], "relaxed_in": "r²SCAN", "starting_structure": "a guess, made by putting other elements into a known structure and scaling its cell"}, "ground_state": {"method": "r²SCAN", "program": "dft", "energy_above_hull_meV_per_atom": 106, "magnetic_order": "none"}, "notes_on_the_results": {"notes": ["By Löwdin's projections in the DFT code, Ir1's d orbitals hold 8.20 electrons, and dxy + dx²−y² − (dxz + dyz)/2 − dz² is −0.11, with z along the axis of Vzz; Ir2's d orbitals hold 8.20 electrons, and dxy + dx²−y² − (dxz + dyz)/2 − dz² is −0.11, with z along the axis of Vzz; Ir3's d orbitals hold 8.38 electrons, and dxy + dx²−y² − (dxz + dyz)/2 − dz² is −0.09, with z along the axis of Vzz. These counts move charge from anions to cations, so they compare only between sites with like neighbours, and to about 0.03 electron. A positive imbalance makes Vzz more positive, but uneven p orbitals, which aren't counted, often outweigh it.", "The gradient at Ir1, Ir2 and Ir3 is less sure than the known error says.", "At Y, Zn, Sn1 and Sn2, a coarser mesh of k-points may change the gradient by up to a quarter, or by 0.04 × 10²¹ V/m² where it is small."]}, "run_times": {"this_property": ["r²SCAN single point with electric field gradients (10 atoms, 1,960 k-points): 2.4 min on 4 vCPUs (Intel Xeon).", "r²SCAN single point with electric field gradients on a coarser k-mesh as a check (10 atoms, 968 k-points): 45 s on 4 vCPUs (Intel Xeon).", "r²SCAN single point (10 atoms, 432 k-points): 88 s on 4 vCPUs (Intel Xeon).", "Together these used 19 vCPU-minutes."]}}